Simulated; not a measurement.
{"material": "amorphous Sr₀.₆La₀.₄O₁.₂ on InGaAs₂", "family": "amorphous insulators on silicon, germanium and other cubic channels", "design": {"channel": "InGaAs2", "host": "Sr", "guest": "La", "share": 0.4, "nitrogen": 0}, "what": "one periodic stack of amorphous Sr₀.₆La₀.₄O₁.₂ and InGaAs₂(001), with two interfaces", "formula": "Ga24In24La24Sr36As40O84", "method": "A stack is periodic, with two abrupt interfaces on InGaAs₂(001), and has no native oxide, interlayer, hydrogen or fixed charge. Both of the channel's faces end in Ga and In. The insulator has just enough extra anions to take the electrons of the faces' cut bonds. The channel is an unstrained, ordered cell of eight atoms, and not a random alloy. The insulator was melted and quenched between the faces by the learned potential PET-MAD, with every mass set to 25 u, under restraints that keep the channel whole, its back bonds free of anions, the anions apart and the film unpolarised. Then r²SCAN relaxed it for up to about eight steps at one k-point, with the channel's inner planes held, and lined up the two sides by the potentials at their atoms. The insulator's edges are medians over 6 cells of the glass alone, which PET-MAD quenched and r²SCAN relaxed. They are from PBE0 with 1/ε∞ of exact exchange, in one snapshot of PET-MAD's zero-point and 300 K vibrations. The channel's edges are HSE06's at r²SCAN's lattice, with the valence edge raised as spin–orbit coupling raises r²SCAN's. The code is our DFT code, but for the channel's lattice and spin–orbit shift and the glass's ε∞, which are VASP's.", "check_against_measurements": {"summary": "This method failed its check, against internal photoemission from one group on 12 channels and photoemission from seven groups on silicon. Between channels, a change in the insulator's conduction edge over the channel's valence edge was 0.68 eV off (root mean square), where 0.5 was allowed and predicting no change gives 0.70. A change of insulator was 0.69 eV off for electrons, against 0.64, and 0.87 for holes, against 0.92. Without silica, both were about twice as far off as predicting no change. Against internal photoemission, the conduction edges of insulators other than silica lay 0.5 eV too low on silicon, on average, and 0.5 eV too high on germanium. Barriers for holes were 0.7 eV too high on average, and Al₂O₃'s and HfO₂'s on silicon 0.9 to 2.3 eV too high. Nine of the alloy channels weren't compared, SiGe among them. The channel's gap, which the barrier for electrons subtracts, is unchecked, as are the density, the permittivity and the bonds.", "properties": {}}, "caveats": ["The potential feels no long-range field, and it sets where the ions near the interface end up, and so the interface's dipole. Melting eight pairs again in r²SCAN moved their mean barriers by up to 0.7 eV, and the standard errors leave that out.", "A stack has a gap if r²SCAN gives it over 0.3 eV at its one k-point. The others are averaged in, and the mean is unsound if they are the majority.", "By our own rule, a cell is partly crystallised if its cations' strongest Bragg peak is over half a perfect crystal's. Glassy ones have 0.15 to 0.4 of it, and some lie between.", "The hybrid's gaps of these glasses can miss those of real films by about 2 eV either way. Silica's is 9.9 eV against a measured 8.9 (Afanas'ev and Stesmans, 2000)."], "this_stack": {"electron_barrier_ev": 2.115, "hole_barrier_ev": 1.817, "r2scan_gap_at_one_k_point_ev": 1.347}, "mean_of_all_stacks": {"electron_barrier_ev": 2.131, "hole_barrier_ev": 1.8, "percent_with_a_gap": 100.0}, "partly_crystallised": false, "strongest_bragg_peak_of_the_cations": 0.317, "mean_atom_of_the_channel_faces": {"bonds_to_insulator_anions": 2.0, "bonds_to_insulator_cations": 0.0, "bonds_along_the_face": 0.0, "share_with_under_four_bonds": 0.0}, "largest_force_left_ev_angstrom": 0.255, "quench_ps": 13.8, "structure_from_learned_potential": {"lattice_angstrom": [[11.782, 0.0, 0.0], [0.0, 11.782, 0.0], [0.0, 0.0, 37.276]], "sites_fractional": [["Ga", 0.0078, 0.0228, 0.387], ["In", 0.2349, 0.2113, 0.4011], ["Ga", 0.0148, 0.522, 0.4147], ["In", 0.2768, 0.8046, 0.3866], ["Ga", 0.5031, 0.0116, 0.3846], ["In", 0.7123, 0.2213, 0.399], ["Ga", 0.4798, 0.5303, 0.4075], ["In", 0.7945, 0.8172, 0.3949], ["As", 0.1223, 0.3847, 0.3678], ["As", 0.3805, 0.1391, 0.3524], ["As", 0.1123, 0.887, 0.3498], ["As", 0.3883, 0.6377, 0.3577], ["As", 0.6002, 0.3832, 0.3647], ["As", 0.8793, 0.1491, 0.3553], ["As", 0.6256, 0.8778, 0.3529], ["As", 0.8932, 0.6335, 0.3643], ["Ga", 0.0058, 0.2653, 0.3183], ["In", 0.2551, 0.007, 0.313], ["Ga", 0.9992, 0.7471, 0.3162], ["In", 0.2504, 0.4999, 0.3198], ["Ga", 0.5048, 0.262, 0.3167], ["In", 0.7589, 0.01, 0.3148], ["Ga", 0.5061, 0.7504, 0.3153], ["In", 0.7493, 0.502, 0.3215], ["As", 0.1151, 0.125, 0.2765], ["As", 0.385, 0.375, 0.2765], ["As", 0.1151, 0.625, 0.2765], ["As", 0.385, 0.875, 0.2765], ["As", 0.6151, 0.125, 0.2765], ["As", 0.885, 0.375, 0.2765], ["As", 0.6151, 0.625, 0.2765], ["As", 0.885, 0.875, 0.2765], ["Ga", 0.0, 0.0, 0.237], ["In", 0.25, 0.25, 0.237], ["Ga", 0.0, 0.5, 0.237], ["In", 0.25, 0.75, 0.237], ["Ga", 0.5, 0.0, 0.237], ["In", 0.75, 0.25, 0.237], ["Ga", 0.5, 0.5, 0.237], ["In", 0.75, 0.75, 0.237], ["As", 0.1151, 0.375, 0.1975], ["As", 0.385, 0.125, 0.1975], ["As", 0.1151, 0.875, 0.1975], ["As", 0.385, 0.625, 0.1975], ["As", 0.6151, 0.375, 0.1975], ["As", 0.885, 0.125, 0.1975], ["As", 0.6151, 0.875, 0.1975], ["As", 0.885, 0.625, 0.1975], ["Ga", 0.0, 0.25, 0.158], ["In", 0.25, 0.0, 0.158], ["Ga", 0.0, 0.75, 0.158], ["In", 0.25, 0.5, 0.158], ["Ga", 0.5, 0.25, 0.158], ["In", 0.75, 0.0, 0.158], ["Ga", 0.5, 0.75, 0.158], ["In", 0.75, 0.5, 0.158], ["As", 0.1151, 0.125, 0.1185], ["As", 0.385, 0.375, 0.1185], ["As", 0.1151, 0.625, 0.1185], ["As", 0.385, 0.875, 0.1185], ["As", 0.6151, 0.125, 0.1185], ["As", 0.885, 0.375, 0.1185], ["As", 0.6151, 0.625, 0.1185], ["As", 0.885, 0.875, 0.1185], ["Ga", 0.0052, 0.9971, 0.0787], ["In", 0.2543, 0.2442, 0.0787], ["Ga", 0.0018, 0.5005, 0.0779], ["In", 0.2516, 0.7472, 0.0769], ["Ga", 0.505, 0.9961, 0.0792], ["In", 0.7549, 0.2436, 0.0789], ["Ga", 0.4998, 0.4988, 0.08], ["In", 0.7611, 0.7411, 0.0781], ["As", 0.1044, 0.3579, 0.0393], ["As", 0.3968, 0.1228, 0.0385], ["As", 0.1271, 0.8869, 0.0355], ["As", 0.373, 0.5994, 0.0379], ["As", 0.6223, 0.3771, 0.0414], ["As", 0.8856, 0.1132, 0.0373], ["As", 0.6232, 0.869, 0.0398], ["As", 0.9021, 0.627, 0.034], ["Ga", 0.0099, 0.2214, 0.9967], ["In", 0.2531, 0.0281, 0.994], ["Ga", 0.005, 0.7804, 0.9935], ["In", 0.2548, 0.4302, 0.9959], ["Ga", 0.5008, 0.2644, 0.0021], ["In", 0.7746, 0.9692, 0.9975], ["Ga", 0.5235, 0.7129, 0.0089], ["In", 0.7523, 0.4996, 0.0004], ["O", 0.0903, 0.7102, 0.6872], ["Sr", 0.7406, 0.3261, 0.5166], ["Sr", 0.3371, 0.8195, 0.7883], ["La", 0.7171, 0.3338, 0.83], ["O", 0.3399, 0.0308, 0.9457], ["O", 0.9551, 0.3011, 0.5215], ["O", 0.0657, 0.4608, 0.7812], ["O", 0.6909, 0.3997, 0.5768], ["La", 0.8813, 0.5064, 0.7649], ["La", 0.5282, 0.5446, 0.4964], ["O", 0.2014, 0.5146, 0.5173], ["O", 0.6033, 0.0834, 0.4156], ["O", 0.5258, 0.9891, 0.6556], ["O", 0.3095, 0.457, 0.8257], ["Sr", 0.8506, 0.924, 0.9047], ["La", 0.6535, 0.7747, 0.7612], ["O", 0.1354, 0.1487, 0.977], ["O", 0.592, 0.5978, 0.4345], ["O", 0.2017, 0.4928, 0.9479], ["Sr", 0.8953, 0.1188, 0.5517], ["O", 0.1852, 0.8333, 0.835], ["O", 0.5831, 0.2388, 0.9606], ["Sr", 0.7569, 0.2194, 0.9309], ["O", 0.7259, 0.1692, 0.8646], ["Sr", 0.5346, 0.8075, 0.4458], ["Sr", 0.3024, 0.3689, 0.4827], ["La", 0.2727, 0.4464, 0.8879], ["O", 0.9649, 0.7122, 0.791], ["O", 0.6198, 0.6169, 0.9842], ["La", 0.2941, 0.6818, 0.9541], ["O", 0.4839, 0.0197, 0.88], ["O", 0.268, 0.2005, 0.8835], ["La", 0.1278, 0.3132, 0.5849], ["O", 0.1887, 0.4346, 0.6985], ["Sr", 0.3616, 0.6374, 0.7044], ["O", 0.4887, 0.972, 0.4858], ["La", 0.9574, 0.4875, 0.9022], ["O", 0.472, 0.3475, 0.8866], ["O", 0.0837, 0.1113, 0.5806], ["O", 0.6312, 0.8045, 0.9038], ["O", 0.197, 0.0049, 0.6707], ["Sr", 0.4657, 0.7233, 0.8736], ["O", 0.1705, 0.2445, 0.6397], ["O", 0.7911, 0.6629, 0.6265], ["Sr", 0.7568, 0.6932, 0.941], ["O", 0.811, 0.7554, 0.7223], ["La", 0.3551, 0.0866, 0.6395], ["Sr", 0.8493, 0.1399, 0.7389], ["O", 0.3706, 0.6708, 0.6388], ["Sr", 0.1469, 0.9025, 0.5671], ["O", 0.9817, 0.1899, 0.6935], ["Sr", 0.5459, 0.4587, 0.9395], ["O", 0.6213, 0.8042, 0.5837], ["O", 0.0565, 0.3346, 0.8801], ["O", 0.5509, 0.3252, 0.7966], ["O", 0.8081, 0.8986, 0.8414], ["La", 0.0922, 0.1745, 0.9141], ["Sr", 0.378, 0.2644, 0.8258], ["La", 0.7487, 0.0146, 0.4724], ["O", 0.0207, 0.4354, 0.6168], ["O", 0.503, 0.5623, 0.5598], ["O", 0.1056, 0.0955, 0.4191], ["O", 0.3157, 0.1942, 0.4507], ["Sr", 0.2004, 0.814, 0.646], ["Sr", 0.4955, 0.3466, 0.5738], ["O", 0.872, 0.4823, 0.7059], ["Sr", 0.2767, 0.9811, 0.8769], ["Sr", 0.7877, 0.5954, 0.4494], ["La", 0.5066, 0.8115, 0.633], ["La", 0.2467, 0.425, 0.7554], ["La", 0.5282, 0.929, 0.9382], ["O", 0.5481, 0.7462, 0.7091], ["O", 0.9397, 0.4231, 0.4445], ["O", 0.2077, 0.8109, 0.4361], ["La", 0.3068, 0.5938, 0.5801], ["O", 0.0328, 0.6305, 0.452], ["O", 0.0487, 0.9912, 0.8893], ["O", 0.3743, 0.1759, 0.7016], ["O", 0.8532, 0.3032, 0.7864], ["O", 0.9076, 0.7078, 0.8958], ["O", 0.3014, 0.8018, 0.906], ["La", 0.0984, 0.7736, 0.8933], ["O", 0.3016, 0.4089, 0.5944], ["O", 0.1826, 0.8493, 0.5068], ["O", 0.704, 0.585, 0.7834], ["O", 0.7344, 0.5447, 0.5091], ["O", 0.4303, 0.7169, 0.4966], ["O", 0.6719, 0.1584, 0.7083], ["La", 0.0211, 0.3719, 0.6765], ["La", 0.9946, 0.7953, 0.7305], ["La", 0.4369, 0.191, 0.9172], ["O", 0.8762, 0.8434, 0.9722], ["O", 0.4501, 0.7909, 0.973], ["O", 0.123, 0.5846, 0.8777], ["Sr", 0.0015, 0.6414, 0.6295], ["O", 0.3567, 0.9112, 0.5993], ["O", 0.7598, 0.2156, 0.4523], ["Sr", 0.0013, 0.9164, 0.8155], ["O", 0.0097, 0.8784, 0.6204], ["Sr", 0.4885, 0.5376, 0.789], ["O", 0.7157, 0.0172, 0.9469], ["O", 0.3327, 0.9665, 0.7478], ["Sr", 0.5232, 0.1681, 0.473], ["O", 0.3768, 0.5092, 0.4447], ["O", 0.3918, 0.3425, 0.9746], ["O", 0.9035, 0.9438, 0.4144], ["O", 0.0128, 0.9832, 0.7551], ["O", 0.5156, 0.7414, 0.8111], ["O", 0.7694, 0.4758, 0.9444], ["Sr", 0.8075, 0.8706, 0.6118], ["O", 0.9253, 0.0197, 0.4934], ["O", 0.7477, 0.8036, 0.4498], ["Sr", 0.0474, 0.2946, 0.8149], ["Sr", 0.4763, 0.871, 0.5405], ["Sr", 0.2879, 0.9848, 0.4621], ["O", 0.4759, 0.2319, 0.6264], ["Sr", 0.336, 0.3581, 0.6606], ["O", 0.1006, 0.7437, 0.9569], ["La", 0.2094, 0.092, 0.7297], ["O", 0.9448, 0.2536, 0.9528], ["O", 0.1566, 0.7013, 0.59], ["O", 0.6299, 0.9688, 0.778], ["La", 0.6474, 0.0003, 0.8377], ["Sr", 0.9989, 0.4927, 0.5059], ["O", 0.401, 0.918, 0.4085], ["O", 0.8369, 0.4772, 0.8553], ["Sr", 0.1463, 0.6209, 0.813], ["O", 0.7007, 0.1207, 0.5197], ["La", 0.2401, 0.6795, 0.4803], ["La", 0.696, 0.5847, 0.5749], ["Sr", 0.9658, 0.2184, 0.4598], ["Sr", 0.7291, 0.6148, 0.6854], ["Sr", 0.5187, 0.0085, 0.7207], ["La", 0.0249, 0.0744, 0.6409], ["O", 0.8323, 0.0713, 0.6162], ["O", 0.494, 0.3486, 0.5061], ["O", 0.4048, 0.5772, 0.9131], ["O", 0.4347, 0.4585, 0.7246], ["Sr", 0.8088, 0.683, 0.838], ["O", 0.2204, 0.2378, 0.7803], ["Sr", 0.6626, 0.152, 0.6445], ["Sr", 0.5356, 0.2863, 0.7322], ["Sr", 0.0156, 0.8557, 0.4625], ["O", 0.2944, 0.6335, 0.766]]}, "structure_after_r2scan": {"lattice_angstrom": [[11.782, 0.0, 0.0], [0.0, 11.782, 0.0], [0.0, 0.0, 37.276]], "sites_fractional": [["Ga", 0.9988, 0.0178, 0.387], ["In", 0.2259, 0.2006, 0.4016], ["Ga", 0.0072, 0.512, 0.4156], ["In", 0.2714, 0.8006, 0.3861], ["Ga", 0.4965, 0.0071, 0.3852], ["In", 0.7073, 0.2154, 0.4003], ["Ga", 0.4724, 0.5227, 0.4073], ["In", 0.7874, 0.8079, 0.3952], ["As", 0.1186, 0.3784, 0.3677], ["As", 0.3762, 0.1373, 0.3528], ["As", 0.1078, 0.8849, 0.3494], ["As", 0.3858, 0.6349, 0.3573], ["As", 0.5971, 0.3782, 0.3645], ["As", 0.8739, 0.1475, 0.3552], ["As", 0.6213, 0.8749, 0.353], ["As", 0.8907, 0.6292, 0.3637], ["Ga", 0.0036, 0.2628, 0.3187], ["In", 0.2527, 0.0046, 0.3134], ["Ga", 0.9966, 0.7445, 0.3164], ["In", 0.2478, 0.4968, 0.3204], ["Ga", 0.5025, 0.2589, 0.317], ["In", 0.7557, 0.0067, 0.3153], ["Ga", 0.5037, 0.7487, 0.3154], ["In", 0.7474, 0.4999, 0.3223], ["As", 0.1151, 0.125, 0.2765], ["As", 0.385, 0.375, 0.2765], ["As", 0.1151, 0.625, 0.2765], ["As", 0.385, 0.875, 0.2765], ["As", 0.6151, 0.125, 0.2765], ["As", 0.885, 0.375, 0.2765], ["As", 0.6151, 0.625, 0.2765], ["As", 0.885, 0.875, 0.2765], ["Ga", 0.0, 0.0, 0.237], ["In", 0.25, 0.25, 0.237], ["Ga", 0.0, 0.5, 0.237], ["In", 0.25, 0.75, 0.237], ["Ga", 0.5, 0.0, 0.237], ["In", 0.75, 0.25, 0.237], ["Ga", 0.5, 0.5, 0.237], ["In", 0.75, 0.75, 0.237], ["As", 0.1151, 0.375, 0.1975], ["As", 0.385, 0.125, 0.1975], ["As", 0.1151, 0.875, 0.1975], ["As", 0.385, 0.625, 0.1975], ["As", 0.6151, 0.375, 0.1975], ["As", 0.885, 0.125, 0.1975], ["As", 0.6151, 0.875, 0.1975], ["As", 0.885, 0.625, 0.1975], ["Ga", 0.0, 0.25, 0.158], ["In", 0.25, 0.0, 0.158], ["Ga", 0.0, 0.75, 0.158], ["In", 0.25, 0.5, 0.158], ["Ga", 0.5, 0.25, 0.158], ["In", 0.75, 0.0, 0.158], ["Ga", 0.5, 0.75, 0.158], ["In", 0.75, 0.5, 0.158], ["As", 0.1151, 0.125, 0.1185], ["As", 0.385, 0.375, 0.1185], ["As", 0.1151, 0.625, 0.1185], ["As", 0.385, 0.875, 0.1185], ["As", 0.6151, 0.125, 0.1185], ["As", 0.885, 0.375, 0.1185], ["As", 0.6151, 0.625, 0.1185], ["As", 0.885, 0.875, 0.1185], ["Ga", 0.0069, 0.9946, 0.0787], ["In", 0.2517, 0.2457, 0.0788], ["Ga", 0.0022, 0.4988, 0.0777], ["In", 0.2526, 0.7465, 0.0762], ["Ga", 0.5037, 0.996, 0.0789], ["In", 0.7537, 0.245, 0.0782], ["Ga", 0.5026, 0.4966, 0.0783], ["In", 0.7583, 0.7426, 0.0774], ["As", 0.1058, 0.3604, 0.0388], ["As", 0.3876, 0.1188, 0.0394], ["As", 0.1252, 0.8836, 0.0349], ["As", 0.3771, 0.6032, 0.0365], ["As", 0.6223, 0.3726, 0.0377], ["As", 0.8854, 0.1101, 0.0393], ["As", 0.6201, 0.8707, 0.0392], ["As", 0.8982, 0.6227, 0.0347], ["Ga", 0.0042, 0.2211, 0.9983], ["In", 0.2431, 0.0304, 0.9926], ["Ga", 0.9999, 0.7707, 0.9946], ["In", 0.2627, 0.4339, 0.9965], ["Ga", 0.4946, 0.2506, 0.0015], ["In", 0.778, 0.9671, 0.9981], ["Ga", 0.5211, 0.7217, 0.0047], ["In", 0.7476, 0.5063, 0.9966], ["O", 0.0926, 0.6798, 0.689], ["Sr", 0.7292, 0.315, 0.5212], ["Sr", 0.3124, 0.817, 0.7889], ["La", 0.6742, 0.3015, 0.8368], ["O", 0.3214, 0.0289, 0.9433], ["O", 0.9441, 0.2895, 0.5255], ["O", 0.0305, 0.4431, 0.785], ["O", 0.6619, 0.3855, 0.5783], ["La", 0.8405, 0.4791, 0.7702], ["La", 0.5142, 0.5305, 0.4967], ["O", 0.1881, 0.5061, 0.5143], ["O", 0.5957, 0.0798, 0.4161], ["O", 0.4966, 0.9765, 0.6517], ["O", 0.2931, 0.4413, 0.825], ["Sr", 0.8188, 0.96, 0.8917], ["La", 0.6347, 0.7806, 0.7482], ["O", 0.1291, 0.1548, 0.9767], ["O", 0.5846, 0.5885, 0.434], ["O", 0.2136, 0.497, 0.9486], ["Sr", 0.8717, 0.0916, 0.5552], ["O", 0.152, 0.8206, 0.8345], ["O", 0.5575, 0.184, 0.9617], ["Sr", 0.7353, 0.2153, 0.9333], ["O", 0.7188, 0.1371, 0.8704], ["Sr", 0.5269, 0.7981, 0.4466], ["Sr", 0.2871, 0.3574, 0.4816], ["La", 0.247, 0.4578, 0.885], ["O", 0.9272, 0.7, 0.7862], ["O", 0.6179, 0.6231, 0.9812], ["La", 0.2858, 0.687, 0.9519], ["O", 0.4486, 0.0316, 0.8764], ["O", 0.2393, 0.234, 0.8853], ["La", 0.0931, 0.2912, 0.5871], ["O", 0.1626, 0.4161, 0.7009], ["Sr", 0.2988, 0.6116, 0.7035], ["O", 0.478, 0.9585, 0.4872], ["La", 0.9062, 0.4902, 0.8927], ["O", 0.5098, 0.3302, 0.886], ["O", 0.0601, 0.0834, 0.5833], ["O", 0.6185, 0.8317, 0.8973], ["O", 0.1798, 0.9818, 0.6713], ["Sr", 0.4485, 0.7416, 0.8736], ["O", 0.1358, 0.2238, 0.6426], ["O", 0.7704, 0.6308, 0.6277], ["Sr", 0.7417, 0.7223, 0.9378], ["O", 0.7812, 0.7706, 0.7039], ["La", 0.3243, 0.0673, 0.6358], ["Sr", 0.7945, 0.1243, 0.7388], ["O", 0.3348, 0.646, 0.6383], ["Sr", 0.1222, 0.8822, 0.5663], ["O", 0.9527, 0.1664, 0.6979], ["Sr", 0.5372, 0.4696, 0.9351], ["O", 0.5975, 0.7771, 0.5887], ["O", 0.9911, 0.3192, 0.878], ["O", 0.5225, 0.3073, 0.7973], ["O", 0.7817, 0.8958, 0.8317], ["La", 0.062, 0.1811, 0.914], ["Sr", 0.3484, 0.2435, 0.8251], ["La", 0.7401, 0.0052, 0.4726], ["O", 0.9893, 0.4118, 0.6203], ["O", 0.4749, 0.5506, 0.5587], ["O", 0.095, 0.0895, 0.4194], ["O", 0.3036, 0.1808, 0.4512], ["Sr", 0.1744, 0.796, 0.6444], ["Sr", 0.4657, 0.3373, 0.573], ["O", 0.8525, 0.4737, 0.7099], ["Sr", 0.2472, 0.9783, 0.8793], ["Sr", 0.778, 0.5845, 0.4509], ["La", 0.4741, 0.7891, 0.6362], ["La", 0.2122, 0.407, 0.759], ["La", 0.5253, 0.9548, 0.9356], ["O", 0.5103, 0.7485, 0.7024], ["O", 0.9396, 0.4093, 0.4454], ["O", 0.1974, 0.8021, 0.4348], ["La", 0.2768, 0.5768, 0.5802], ["O", 0.0178, 0.6233, 0.4518], ["O", 0.0288, 0.9988, 0.8878], ["O", 0.3465, 0.1623, 0.6995], ["O", 0.8119, 0.2799, 0.7882], ["O", 0.8748, 0.7019, 0.8892], ["O", 0.2708, 0.7953, 0.9034], ["La", 0.0645, 0.7688, 0.893], ["O", 0.2665, 0.3895, 0.5929], ["O", 0.171, 0.8354, 0.5063], ["O", 0.6674, 0.597, 0.7707], ["O", 0.7198, 0.5317, 0.5101], ["O", 0.4202, 0.7057, 0.4945], ["O", 0.636, 0.1601, 0.7029], ["La", 0.993, 0.3489, 0.68], ["La", 0.9689, 0.7687, 0.7243], ["La", 0.4083, 0.2029, 0.9168], ["O", 0.8714, 0.8349, 0.9753], ["O", 0.4551, 0.7963, 0.9665], ["O", 0.0907, 0.5772, 0.8759], ["Sr", 0.9782, 0.6162, 0.6309], ["O", 0.3228, 0.8866, 0.597], ["O", 0.757, 0.2067, 0.4529], ["Sr", 0.9782, 0.8994, 0.8092], ["O", 0.9796, 0.8527, 0.6306], ["Sr", 0.4636, 0.5248, 0.7855], ["O", 0.7192, 0.0076, 0.9478], ["O", 0.325, 0.9779, 0.7551], ["Sr", 0.5122, 0.1554, 0.4749], ["O", 0.3672, 0.4961, 0.4429], ["O", 0.3994, 0.3454, 0.9742], ["O", 0.8959, 0.9351, 0.4135], ["O", 0.0241, 0.9406, 0.7497], ["O", 0.5163, 0.7887, 0.8131], ["O", 0.7577, 0.4789, 0.9409], ["Sr", 0.7767, 0.8468, 0.6301], ["O", 0.9139, 0.0052, 0.4945], ["O", 0.7415, 0.7926, 0.4494], ["Sr", 0.0062, 0.268, 0.8147], ["Sr", 0.4589, 0.85, 0.5427], ["Sr", 0.2794, 0.9712, 0.4635], ["O", 0.4414, 0.2149, 0.6228], ["Sr", 0.3031, 0.3361, 0.6606], ["O", 0.0886, 0.7342, 0.9564], ["La", 0.1832, 0.074, 0.7296], ["O", 0.9237, 0.247, 0.9572], ["O", 0.1182, 0.6815, 0.5873], ["O", 0.6342, 0.9754, 0.7663], ["La", 0.607, 0.9695, 0.8277], ["Sr", 0.9877, 0.4828, 0.5079], ["O", 0.3952, 0.9121, 0.4087], ["O", 0.781, 0.4781, 0.846], ["Sr", 0.1091, 0.6175, 0.8105], ["O", 0.6882, 0.1097, 0.5195], ["La", 0.2307, 0.6677, 0.4789], ["La", 0.6714, 0.5751, 0.5766], ["Sr", 0.9599, 0.2058, 0.4639], ["Sr", 0.7049, 0.586, 0.6859], ["Sr", 0.4875, 0.0056, 0.7157], ["La", 0.9982, 0.0527, 0.6447], ["O", 0.8089, 0.0494, 0.6181], ["O", 0.4756, 0.3354, 0.5056], ["O", 0.3968, 0.5794, 0.9064], ["O", 0.4007, 0.4446, 0.7285], ["Sr", 0.7606, 0.6901, 0.8311], ["O", 0.1873, 0.2229, 0.7817], ["Sr", 0.6314, 0.1424, 0.6396], ["Sr", 0.4993, 0.2714, 0.7327], ["Sr", 0.0058, 0.8433, 0.462], ["O", 0.2722, 0.6284, 0.769]]}, "definitions": "The barrier for holes is the channel's valence edge less the insulator's, and that for electrons is the insulator's conduction edge less the channel's. By our own rule, the glass's valence edge passes over one filled level for every 20 anions, which in oxides usually puts it 0.2 to 0.7 eV under the highest, and with nitrogen can put it further. Its conduction edge passes over up to as many empty levels that are spread over fewer than ten atoms.", "run_times": ["r²SCAN and HSE06 on the channel's crystal in our DFT code (8 atoms): 279 s on 16 vCPUs (AMD EPYC).", "melt, quench and vibrations of the glass with PET-MAD, 6 runs (99 atoms): 1,492 to 2,119 s each on 4 vCPUs (AMD EPYC).", "r²SCAN relaxation of the glass in our DFT code, 6 runs (99 atoms): 334 to 785 s each on 16 vCPUs (AMD EPYC, Intel Xeon).", "levels of the glass in our DFT code, once with HSE06 and twice with dielectric-dependent PBE0, 6 runs (99 atoms): 349 to 978 s each on 16 vCPUs (AMD EPYC, Intel Xeon).", "melt and quench of the insulator on the channel with PET-MAD, 10 runs (232 atoms): 476 to 1,099 s each on 16 vCPUs (AMD EPYC, Intel Xeon).", "r²SCAN relaxation of the stack in our DFT code, 10 runs (232 atoms): 401 to 931 s each on 16 vCPUs (AMD EPYC, Intel Xeon)."]}